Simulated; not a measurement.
{"formula": "Y2Au3Ga2", "space_group": "C2/m", "property": "electric field gradients and quadrupole couplings", "method": {"name": "r²SCAN", "program": "dft", "known_error": "These runs use's own PAW data, which differ from the ground state's."}, "notes": ["The gradients are for atoms at rest. Vzz is the tensor's principal value of largest size. A coupling is the size of eQVzz/h, for the isotope's tabulated quadrupole moment Q (Stone, IAEA, INDC(NDS)-0833, 2021). A site's number counts its element's sites in the structure's order.", "Spin–orbit coupling is left out, which can move the gradients at and beside Au. In our tests it moved some heavy elements' by next to nothing, and Bi's in Bi₂Se₃ by over half."], "caution": "Some of these results are doubtful; see the notes after them.", "structure": {"cell": {"a": 10.531, "b": 4.08, "c": 7.175, "beta": 114.74}, "sites": [["Y", "4i", 0.3653, 0, 0.2321], ["Au", "2a", 0, 0, 0], ["Au", "4i", 0.1157, 0, 0.437], ["Ga", "4i", 0.3465, 0, 0.7922]], "relaxed_in": "r²SCAN", "starting_structure": "a calculated one from the Alexandria database"}, "values": {"sites": {"Y": {"Vzz_1e21_V_per_m2": -1.97, "asymmetry": 0.67}, "Au1": {"Vzz_1e21_V_per_m2": 6.91, "asymmetry": 0.93, "Vzz_axis": "at 71° to its shortest bond (to Ga)", "isotope": "197Au", "quadrupole_coupling_size_MHz": 91.3, "highest_NQR_line_MHz": 51.8}, "Au2": {"Vzz_1e21_V_per_m2": -13.2, "asymmetry": 0.58, "Vzz_axis": "along c", "isotope": "197Au", "quadrupole_coupling_size_MHz": 175, "highest_NQR_line_MHz": 92.3}, "Ga": {"Vzz_1e21_V_per_m2": -3.88, "asymmetry": 0.26, "isotope": "69Ga", "quadrupole_coupling_size_MHz": 16.0, "highest_NQR_line_MHz": 8.11}}}, "ground_state": {"method": "r²SCAN", "program": "dft", "energy_above_hull_meV_per_atom": 70, "magnetic_order": "none"}, "notes_on_the_results": {"notes": ["By Löwdin's projections in the DFT code, Au1's d orbitals hold 9.55 electrons, and dxy + dx²−y² − (dxz + dyz)/2 − dz² is −0.06, with z along the axis of Vzz; Au2's d orbitals hold 9.59 electrons, and dxy + dx²−y² − (dxz + dyz)/2 − dz² is +0.02, with z along the axis of Vzz. These counts move charge from anions to cations, so they compare only between sites with like neighbours, and to about 0.03 electron. A positive imbalance makes Vzz more positive, but uneven p orbitals, which aren't counted, often outweigh it.", "The gradient at Au1 and Au2 is less sure than the known error says. Those of linear gold(I) were 11 to 38% too small, and those of square-planar gold(III) up to 1.9 mm/s off, most of all where the measured one is near zero.", "At Y and Ga, a coarser mesh of k-points may change the gradient by up to a quarter, or by 0.04 × 10²¹ V/m² where it is small.", "Where the asymmetry is near 1, Vzz's sign and axis say little."]}, "run_times": {"this_property": ["r²SCAN single point with electric field gradients (7 atoms, 2,800 k-points): 61 s on 16 vCPUs (Intel Xeon).", "r²SCAN single point with electric field gradients on a coarser k-mesh as a check (7 atoms, 1,470 k-points): 1.7 min on 4 vCPUs (Intel Xeon).", "r²SCAN single point (7 atoms, 672 k-points): 12 s on 16 vCPUs (AMD EPYC).", "Together these used 26 vCPU-minutes."]}}